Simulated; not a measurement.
{"formula": "LuH2", "space_group": "Fm-3m", "property": "relaxed structure and ground state", "method": {"name": "rev-vdW-DF2", "program": "VASP 6.6.1", "in_general": "The crystal is relaxed with density functional theory in VASP, a plane-wave PAW code, using rev-vdW-DF2, a nonlocal van der Waals functional, with spin. DFT starts from a learned potential's guess (PET-MAD or PET-OMat) where that lies near the starting structure, and from the starting structure too where the guess goes far. A few collinear magnetic orders are tried wherever a moment survives, and the relaxation keeps the starting symmetry unless such an order lowers it. All this is at 0 K, for perfectly ordered crystals, without zero-point energy, spin–orbit coupling or a Hubbard U. VASP gives the energies, forces and stresses, and our own optimiser moves the atoms and the cell, with the stress corrected for the finite cutoff."}, "structure": {"cell": {"a": 4.994}, "sites": [["Lu", "4a", 0, 0, 0], ["H", "8c", 0.25, 0.25, 0.25]], "relaxed_in": "rev-vdW-DF2", "starting_structure": "a measured one from the Crystallography Open Database", "before_relaxation": {"space_group": "Fm-3m", "cell": {"a": 5.033}, "sites": [["Lu", "4a", 0, 0, 0], ["H", "8c", 0.25, 0.25, 0.25]]}}, "values": {"volume_Å3_per_atom": 10.38, "density_g_per_cm3": 9.44, "formation_energy_eV_per_atom": -0.702, "band_gap_eV": 0.0, "magnetic_order": "none"}, "measured": ["Measured at an unlisted temperature: a = 5.033 Å (Wyckoff, Crystal Structures, volume 1, 1963; COD 9009021). The relaxed volume is 2.3% smaller."], "notes_on_the_results": {"notes": ["Relaxed LuH₂: space group Fm-3m, 3 atoms in the primitive cell, 10.38 Å³ per atom, 9.44 g/cm³", "Neighbours: Lu has 8 H at 2.16 Å and 12 Lu at 3.53 Å [LuH₈ cube]. H has 4 Lu at 2.16 Å.", "Formation energy: −0.702 eV per atom, from hcp Lu (space group P6_3/mmc) and H₂ molecules.", "Magnetism: no moments. No lower state came from starting with parallel spins.", "Band gap (rev-vdW-DF2): none, so it is a metal. The density of states at the Fermi level, averaged over about 0.1 eV, is 0.20 per eV per atom."]}, "run_times": {"this_calculation": ["VASP, rev-vdW-DF2 single point, 3 runs (3 atoms, light settings): from 12 s (9×9×9 k-mesh, spin-polarised) to 15 s (9×9×9 k-mesh) on 16 vCPUs, summing to 40 s.", "The learned potential PET-OMat, finite-difference Hessian to precondition DFT's relaxation, 2 runs (3 atoms): 7 to 8 s each on 4 vCPUs (Intel Xeon).", "VASP, rev-vdW-DF2 relaxation, 2 runs (3 atoms, 3 steps): 31 s (9×9×9 k-mesh) and 61 s (15×15×15 k-mesh) on 16 vCPUs (AMD EPYC).", "VASP, rev-vdW-DF2 single point with band energies (3 atoms, 11×11×11 k-mesh, bands at 132 k-points): 25 s on 16 vCPUs (AMD EPYC).", "Together these used 43 vCPU-minutes."]}}